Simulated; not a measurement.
{"formula": "Cs2Ni2US4", "space_group": "C2/m", "property": "band gap", "method": {"name": "HSE06, without phonons or spin–orbit coupling", "program": "dft", "known_error": "We have no test on such magnets, and in our tests on four magnetic dioxides of actinides HSE06 missed the measured gap by 0.3 eV on average."}, "notes": ["The least direct gap is taken within one spin.", "HSE06 can open a false gap in a magnetic chalcogenide, pnictide or intermetallic compound of V, Cr, Fe, Co or Ni that is really a metal, or make a real gap far too wide: in one of our tests three times the measured one.", "HSE06 with spin–orbit coupling isn't set up here for magnets.", "Spin–orbit coupling, which is left out, splits a partly filled f shell, and may change this gap markedly.", "Coordinates of k are in the reciprocal axes of the conventional cell.", "The remaining notes are on the crystal's structure and ground state.", "A partly filled 5f shell has several states in r²SCAN, and a calculation can end in one that is up to 0.1 eV per atom above the lowest, with another gap and another ranking of the magnetic orders. In our tests, r²SCAN's volumes for metals with moments on uranium ran from 4% too small to 7% too large.", "DFT can miss strong correlation in the 5f bands of uranium, so the real states at the Fermi level may be quite different.", "r²SCAN can give a metal moments that are too large, or that the real one lacks, and can choose the wrong order."], "caution": "Some of these results are doubtful; see the notes after them.", "values": {"band_gap_eV": 0.78, "gap_type": "indirect", "valence_top_at": "zone-boundary point k = (0, 0, 0.5)", "conduction_bottom_at": "zone-boundary point k = (1, 0, 0)", "least_direct_gap_eV": 0.87, "least_direct_gap_at": "zone-boundary point k = (1, 0, 0)", "band_gap_with_spin_orbit_eV": null}, "structure": {"cell": {"a": 14.422, "b": 3.956, "c": 8.129, "beta": 108.41}, "sites": [["Cs", "4i", 0.1405, 0, 0.5598], ["Ni", "4i", 0.3167, 0, 0.0129], ["U", "2a", 0, 0, 0], ["S", "4i", 0.1957, 0, 0.1393], ["S", "4i", 0.4725, 0, 0.2118]], "relaxed_in": "r²SCAN", "starting_structure": "a calculated one from the Alexandria database"}, "ground_state": {"method": "r²SCAN", "program": "dft", "energy_above_hull_meV_per_atom": 34, "band_gap_eV": 0.0, "band_gap_with_spin_orbit_eV": 0.0, "magnetic_order": "ferrimagnetic", "kind_of_order_is_decided_in_this_method": false}, "notes_on_the_results": {"notes": ["Both edges belong to the spin of the negative moments.", "HSE06's state is the lower of two that were found with the d or f orbitals filled differently, by 72 meV per atom.", "The structure was relaxed as a metal's, since r²SCAN leaves it no gap.", "The remaining notes are on the crystal's structure and ground state.", "The ground state's moments on uranium are the spins alone, without the orbital moments that spin–orbit coupling brings. The real moments on uranium, and their order, may be quite different, and in many such metals they vanish."]}, "run_times": {"this_property": ["HSE06 single point with band energies, 3 runs (9 atoms, 80 k-points, spin-polarised): from 11 min to 38 min (both of those: bands at 10 k-points) on 16 vCPUs (Intel Xeon), summing to 62 min.", "PBEsol+U single point, with its SCF unconverged (9 atoms, 12 k-points, spin-polarised): 43 s on 4 vCPUs (Intel Xeon).", "PBEsol+U single point, 2 runs (9 atoms, 12 k-points, spin-polarised): 13 to 37 s each on 4 vCPUs (Intel Xeon).", "PBEsol+U search for the lowest filling of the orbitals (9 atoms, 12 k-points, spin-polarised, light settings): 1.8 min on 4 vCPUs (Intel Xeon).", "Together these used 17 vCPU-hours."]}}